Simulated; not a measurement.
{"formula": "SrYb(OH)2Br2", "space_group": "P3m1", "property": "electric field gradients and quadrupole couplings", "method": {"name": "r²SCAN", "program": "dft", "known_error": "In our tests on 74 crystals, 83 quadrupole couplings of various elements lay typically 10% from the measured ones, and within 25% four times in five, though small ones can be far off."}, "notes": ["The gradients are for atoms at rest. Vzz is the tensor's principal value of largest size. A coupling is the size of eQVzz/h, for the isotope's tabulated quadrupole moment Q (Stone, IAEA, INDC(NDS)-0833, 2021). A site's number counts its element's sites in the structure's order.", "Spin–orbit coupling is left out, which can move the gradients at and beside Yb. In our tests it moved some heavy elements' by next to nothing, and Bi's in Bi₂Se₃ by over half.", "Our tests had no ²H. Where water or a CH₃, NH₃ or NH₄ group turns, a measured coupling is an average, and can be far smaller.", "The remaining notes are on the crystal's structure and ground state.", "r²SCAN binds trivalent Yb too weakly, by about 0.6 eV for each Yb atom beyond its usual error, and divalent YbCl₂ by 0.4, in our tests against measurement.", "r²SCAN puts ytterbium's filled 4f states too high, so the real gap may be much wider than r²SCAN's.", "With spin–orbit coupling a gap in r²SCAN is usually too narrow, so it needn't be nearer the real one than the gap without."], "values": {"sites": {"Sr": {"Vzz_1e21_V_per_m2": 7.32, "asymmetry": 0.0, "isotope": "87Sr", "quadrupole_coupling_size_MHz": 54.0, "highest_NQR_line_MHz": 8.99}, "Yb": {"Vzz_1e21_V_per_m2": null}, "O1": {"Vzz_1e21_V_per_m2": 11.5, "asymmetry": 0.0, "isotope": "17O", "quadrupole_coupling_size_MHz": 7.13, "highest_NQR_line_MHz": 2.14}, "O2": {"Vzz_1e21_V_per_m2": 12.4, "asymmetry": 0.0, "isotope": "17O", "quadrupole_coupling_size_MHz": 7.66, "highest_NQR_line_MHz": 2.3}, "H1": {"Vzz_1e21_V_per_m2": 4.29, "asymmetry": 0.0, "isotope": "2H", "quadrupole_coupling_size_MHz": 0.296, "highest_NQR_line_MHz": 0.222}, "H2": {"Vzz_1e21_V_per_m2": 4.29, "asymmetry": 0.0, "isotope": "2H", "quadrupole_coupling_size_MHz": 0.297, "highest_NQR_line_MHz": 0.223}, "Br1": {"Vzz_1e21_V_per_m2": 4.24, "asymmetry": 0.0, "Vzz_axis": "along c", "isotope": "79Br", "quadrupole_coupling_size_MHz": 31.6, "highest_NQR_line_MHz": 15.8}, "Br2": {"Vzz_1e21_V_per_m2": 7.55, "asymmetry": 0.0, "Vzz_axis": "along c (towards a neighbouring Yb)", "isotope": "79Br", "quadrupole_coupling_size_MHz": 56.4, "highest_NQR_line_MHz": 28.2}}}, "structure": {"cell": {"a": 4.064, "c": 10.445}, "sites": [["Sr", "1a", 0, 0, 0], ["Yb", "1b", "1/3", "2/3", 0.4989], ["O", "1c", "2/3", "1/3", 0.4445], ["O", "1c", "2/3", "1/3", 0.9341], ["H", "1c", "2/3", "1/3", 0.3519], ["H", "1c", "2/3", "1/3", 0.8415], ["Br", "1a", 0, 0, 0.6848], ["Br", "1b", "1/3", "2/3", 0.2018]], "relaxed_in": "r²SCAN", "starting_structure": "a calculated one from the Open Quantum Materials Database"}, "ground_state": {"method": "r²SCAN", "program": "dft", "energy_above_hull_meV_per_atom": 69, "magnetic_order": "none"}, "notes_on_the_results": {"notes": ["In 10²¹ V/m², Vzz comes out as +16.1 (asymmetry 0.00) at Yb. That isn't given as a value, since the f shell may be partly filled, and this calculation can't be relied on for which of its orbitals are filled.", "By Löwdin's projections, Br1's p orbital along the axis of Vzz holds 1.77 electrons, and the two across it 1.81 each on average; Br2's p orbital along the axis of Vzz holds 1.77 electrons, and the two across it 1.83 each on average. These counts move charge from anions to cations, so they compare only between sites with like neighbours, and to about 0.03 electron. In our tests an imbalance of under 0.2 electron followed the gradient poorly.", "The remaining notes are on the crystal's structure and ground state.", "Spin–orbit coupling takes the ground state's density of states at the Fermi level from 0.00 to 0.91 per eV per atom."]}, "run_times": {"this_property": ["r²SCAN single point with electric field gradients (8 atoms, 243 k-points): 11 s on 4 vCPUs (Intel Xeon).", "r²SCAN single point (8 atoms, 243 k-points): 11 s on 4 vCPUs (Intel Xeon).", "Together these used 88 vCPU-seconds."]}}